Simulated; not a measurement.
{"formula": "BeSiP2", "space_group": "I-42d", "property": "Raman spectrum", "method": {"name": "harmonic modes at Γ, from force constants, Born charges and Raman tensors by perturbation theory in r²SCAN, with Placzek's formula for a powder's areas at 532 nm and 300 K, off resonance", "program": "The DFT code, with our own scripts for the modes, their symmetries and their areas", "known_error": "In our tests on 40 insulators, half of 110 measured Raman lines were met within 1.4%, and nine in ten within 7%; the line of largest area was the one that is measured strongest in 8 of 10 crystals (whose spectra we took from memory), and no efficiency was set against a measured one."}, "notes": ["Strongest means of largest area. Widths aren't calculated, and a narrow line may stand taller.", "Only a few kinds of bond are examined in naming a mode's motion, so it may also stretch others.", "The remaining notes are on the crystal's structure and ground state.", "The gap in r²SCAN is typically 20 to 30% too narrow, by our tests."], "caution": "Some of these results are doubtful; see the notes after them.", "values": {"lines_allowed_by_symmetry": 13, "strongest_line_cm-1": 347, "strongest_line_percent_of_area": 23, "strongest_line_efficiency_1e-9_per_cm_per_sr": 840, "total_efficiency_1e-9_per_cm_per_sr": 3600, "lines": [{"frequency_cm-1": 198, "symmetry": "E", "area_percent_of_strongest": 4, "kinetic_energy_and_motion": "P 62%, Si 29%"}, {"frequency_cm-1": 255, "symmetry": "E", "area_percent_of_strongest": 98, "kinetic_energy_and_motion": "P 74%, Si 19%"}, {"frequency_cm-1": 255, "symmetry": "B2", "area_percent_of_strongest": 40, "kinetic_energy_and_motion": "P 58%, Si 26%, Be 15%"}, {"frequency_cm-1": 259, "symmetry": "B1", "area_percent_of_strongest": 18, "kinetic_energy_and_motion": "P 53%, Si 35%"}, {"frequency_cm-1": 347, "symmetry": "A1", "area_percent_of_strongest": 100, "kinetic_energy_and_motion": "P 100%"}, {"frequency_cm-1": 467, "symmetry": "E", "area_percent_of_strongest": 11, "kinetic_energy_and_motion": "Si 65%, P 25%; stretches Si–P"}, {"frequency_cm-1": 479, "symmetry": "B1", "area_percent_of_strongest": 4, "kinetic_energy_and_motion": "Si 57%, P 42%; stretches Si–P"}, {"frequency_cm-1": 486, "symmetry": "E", "area_percent_of_strongest": 5, "kinetic_energy_and_motion": "Si 50%, P 37%; stretches Si–P"}, {"frequency_cm-1": 491, "symmetry": "B2", "area_percent_of_strongest": 19, "kinetic_energy_and_motion": "P 55%, Si 42%; stretches Si–P"}, {"frequency_cm-1": 539, "symmetry": "E", "area_percent_of_strongest": 4, "kinetic_energy_and_motion": "Be 79%, P 16%; stretches Be–P"}, {"frequency_cm-1": 581, "symmetry": "E", "area_percent_of_strongest": 97, "kinetic_energy_and_motion": "Be 73%, P 23%; stretches Be–P"}, {"frequency_cm-1": 593, "symmetry": "B2", "area_percent_of_strongest": 32, "kinetic_energy_and_motion": "Be 72%, P 24%; stretches Be–P"}, {"frequency_cm-1": 595, "symmetry": "B1", "area_percent_of_strongest": 1, "kinetic_energy_and_motion": "Be 87%; stretches Be–P"}], "optical_modes_by_where_symmetry_allows_them": {"Raman": "A1 + 3B1", "Raman and infrared": "3B2 + 6E", "neither Raman nor infrared": "2A2"}, "mean_electronic_permittivity": 8.68}, "structure": {"cell": {"a": 5.117, "c": 10.201}, "sites": [["Be", "4a", 0, 0, 0], ["Si", "4b", 0, 0, 0.5], ["P", "8d", 0.2367, 0.25, 0.125]], "relaxed_in": "r²SCAN", "starting_structure": "a calculated one from the Alexandria database"}, "ground_state": {"method": "r²SCAN", "program": "dft", "energy_above_hull_meV_per_atom": 0, "magnetic_order": "none"}, "notes_on_the_results": {"notes": ["The line at 255 cm⁻¹ is 98% as strong as the strongest, so a small error could make them change places.", "In the vibration at 347 cm⁻¹, with the largest move of an atom taken as 0.1 Å, the first-order changes of length include +0.06 Å for Be–P (2.17 Å long) and −0.06 Å for Si–P (2.25 Å long).", "With a least direct gap of only 1.46 eV in r²SCAN, the Raman strengths are rough, and in our test a gap of 1.2 eV gave ZnO the wrong strongest line. They grow fast as a gap narrows, so any error in the gap shows in them, and a laser of 2.33 eV that is near the real gap, or above it, gives other strengths, by resonance.", "Polar modes are given at their transverse frequencies, with only the Raman area that is scattered within about 15 cm⁻¹ of those. Their longitudinal and oblique waves scatter at other frequencies, up to 617 cm⁻¹, and are left out of the lines, the total and the shares.", "A separate calculation of its harmonic spectrum, by frozen waves, found no imaginary mode at its own wavevectors."]}, "run_times": {"this_property": ["r²SCAN DFPT Γ-point phonons, permittivity and Born charges with their ground state (8 atoms, 200 k-points, 600-point k-mesh for the density and further k-points of its own for the field's response): 17 s on 16 vCPUs (AMD EPYC).", "r²SCAN DFPT Raman tensors and χ⁽²⁾ with their ground state (8 atoms, 5×5×5 k-mesh, 11×11×11 k-mesh for the density and further k-points of its own for the field's response): 86 s on 16 vCPUs (AMD EPYC).", "Together these used 27 vCPU-minutes."]}}